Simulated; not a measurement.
{"formula": "Sr6Ag2Al", "space_group": "Fmmm", "property": "Bader charges", "method": {"name": "r²SCAN, with Bader's analysis of the density", "program": "our DFT code", "known_error": "In our tests on over 100 crystals, our DFT code's and VASP's mean charges of an element differed by 0.01 e in the median, and by about 0.3 e at most, in perchlorates, where our DFT code's match a calculation with all the electrons."}, "notes": ["Sites are numbered by element in the order of the structure's list, and are given only where an element's atoms differ by 0.05 e or more.", "A Bader charge is not an oxidation state: in a salt it's usually smaller, and in an alloy it also counts how the atoms share the space.", "Our own script averages the atoms' charges, and gives any maximum of the density on a bond between two like atoms of a non-metal or metalloid to those atoms.", "Electrons between the atoms, as in an electride, count as an atom's unless the density has a maximum there."], "structure": {"cell": {"a": 5.613, "b": 14.534, "c": 16.893}, "sites": [["Sr", "8h", 0, 0.3667, 0], ["Sr", "16m", 0, 0.1298, 0.1681], ["Ag", "8i", 0, 0, 0.3402], ["Al", "4a", 0, 0, 0]], "relaxed_in": "r²SCAN", "starting_structure": "a calculated one from the Alexandria database"}, "values": {"mean_charges_e": {"Sr": 0.99, "Ag": -1.92, "Al": -2.09}, "charges_of_unlike_sites_e": {"Sr1": 1.06, "Sr2": 0.95}, "mean_basin_volumes_Å3": {"Sr": 30.8, "Ag": 52.3, "Al": 55.0}}, "ground_state": {"method": "r²SCAN", "program": "our DFT code", "energy_above_hull_meV_per_atom": 40, "magnetic_order": "none"}, "run_times": {"this_property": ["Our DFT code, r²SCAN single point with Bader charges (9 atoms, 324 k-points): 41 s on 4 vCPUs (AMD EPYC)."]}}